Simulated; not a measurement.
{"formula": "PbIrCl6", "space_group": "P-1", "property": "refractive index and optical absorption", "method": {"name": "r²SCAN+rVV10 by independent particles, moved to HSE06's gap, without excitons, local fields, phonons or spin–orbit coupling", "program": "dft", "known_error": "Our tests don't cover a spectrum that fails its checks."}, "notes": ["The remaining notes are on the crystal's structure and ground state.", "The ground state's band edges weren't searched for again with spin–orbit coupling, so its gap with that may be too wide. The ground state's two gaps alone don't show whether spin–orbit coupling has inverted the bands.", "Without a U, the gap in r²SCAN+rVV10 of a compound with moments on an open d shell can be several times too narrow.", "The magnetic orders were compared without spin–orbit coupling, which is strong on Ir, and can change which is lowest.", "r²SCAN+rVV10 can choose the wrong magnetic order, or give one to a crystal that really has none."], "caution": "Some of these results are doubtful; see the notes after them.", "values": {"refractive_index_at_589_nm": null, "onset_of_direct_absorption_at_1_per_μm_eV": null}, "structure": {"cell": {"a": 6.235, "b": 6.3, "c": 10.225, "alpha": 88.15, "beta": 87.53, "gamma": 82.96}, "sites": [["Pb", "2i", 0.0687, 0.4821, 0.7585], ["Ir", "1a", 0, 0, 0], ["Ir", "1h", 0.5, 0.5, 0.5], ["Cl", "2i", 0.0991, 0.0516, 0.2115], ["Cl", "2i", 0.1641, 0.6991, 0.4885], ["Cl", "2i", 0.2059, 0.6625, 0.007], ["Cl", "2i", 0.3002, 0.1462, 0.9152], ["Cl", "2i", 0.3405, 0.2028, 0.5696], ["Cl", "2i", 0.4958, 0.402, 0.2802]], "relaxed_in": "r²SCAN+rVV10", "starting_structure": "a guess, made by putting other elements into another crystal's structure, and relaxing or resizing it with learned potentials"}, "ground_state": {"method": "r²SCAN+rVV10", "program": "dft", "energy_above_hull_meV_per_atom": 0, "magnetic_order": "antiferromagnetic", "kind_of_order_is_decided_in_this_method": false}, "notes_on_the_results": {"notes": ["The unshifted direct gap is under 0.15 eV. The dipoles grow as one over that gap, and a shift doesn't shrink them, so the absorption near the edge can be far too high. So none of the figures in these notes is given as a value.", "Optical spectrum by independent particles, in the DFT code with r²SCAN+rVV10, without excitons, local fields, phonons or spin–orbit coupling. Every transition is moved up by 0.94 eV, which makes the least direct gap 1.07 eV, as in HSE06. That is also its band gap.", "The transition across r²SCAN+rVV10's least direct gap is forbidden or nearly so: its Kane energy 2|p|²/m is under 0.01 eV. No transition at that point up to 3.0 eV higher has a mean Kane energy of 1 eV.", "Averaged over polarisations, absorption reaches 1 per μm (10⁴ cm⁻¹) at 1.10 eV, which is 0.04 eV above the band gap of 1.07 eV, and 10 per μm at 1.21 eV. At 589 nm (2.10 eV) it is 1.6 per μm.", "Some polarisation reaches 1 per μm at 1.07 eV, and at 1.19 eV all of them do, a spread of 0.11 eV. The first polarisation lies at 18° from a and the last nearly perpendicular to the ac plane, 90° apart.", "Up to 8 eV, the mean ε₂, smoothed by 0.1 eV, has 5 peaks, of which the lowest in energy and the most prominent are 9.8 at 1.3 eV, 2.3 at 2.6 eV, 5.2 at 6.1 eV and 9.3 at 7.2 eV.", "With the ions held, the mean permittivity is 6.88 in the static limit, for a long-wave index of 2.62 and a birefringence of 0.433. At 589 nm the mean refractive index is 1.88 (1.63 nearly perpendicular to the bc plane, 1.95 at 29° from b and 2.05 at 32° from c), with a birefringence of 0.419. That photon's energy lies above the direct gap, so the index there is the real part of a complex one, and can change fast with the wavelength. The mean index rises by 0.4071 from 656 to 486 nm, for an Abbe number of 2.2, which doesn't count, since the crystal absorbs at or near those wavelengths.", "Sunlight (AM1.5G) offers 45.0 mA/cm² above the band gap of 1.07 eV, of which a film 500 nm thick on a mirror, with no reflection at its front, absorbs 42.6. With only the radiative loss of a perfect absorber with that gap, the film's efficiency would be 30.3%.", "The shift exceeds the gap that it corrects, so the strength of the absorption near the edge is uncertain. In a magnet one shift for all transitions is crude, and those within an ion's own shell, which colour many such crystals, are missing. With Pb, spin–orbit coupling could lower the edge by anything from almost nothing to about 1.2 eV, and no value from this spectrum is corrected for that. If p, d or f levels of Pb and Ir form a band edge, spin–orbit coupling mixes them, which can brighten a weak or forbidden transition, though not one that parity forbids, and can shrink the spread between polarisations.", "The remaining notes are on the crystal's structure and ground state.", "The crystal's relaxation began in space group C2/c with 16 atoms in the primitive cell, and didn't keep that symmetry.", "The magnetic order is undecided, since the lowest states are too close to rank with confidence.", "Spin–orbit coupling takes the ground state's largest spin moment from 0.48 to 0.29 μB."]}, "run_times": {"this_property": ["HSE06 single point with band energies (32 atoms, 12 k-points, bands at 8 k-points, spin-polarised): 2.5 min on 32 vCPUs (Intel Xeon).", "r²SCAN+rVV10 single point with independent-particle optics (32 atoms, 128 k-points, 311 bands, k·p interpolation between the k-points, spin-polarised): 12 min on 16 vCPUs (Intel Xeon).", "r²SCAN+rVV10 single point with independent-particle optics (32 atoms, 128 k-points, 1 k-point for the optics, 60 empty bands, spin-polarised): 6.0 min on 16 vCPUs (Intel Xeon).", "Together these used 6.2 vCPU-hours."]}}